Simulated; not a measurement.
{"formula": "MnNiAs", "space_group": "P-62m", "property": "shifts of the vibrations at Γ with pressure", "method": {"name": "harmonic modes at Γ, from force constants by displacements in r²SCAN, in cells with 2% less and more volume, with the shape and atoms relaxed, in the same magnetic order", "program": "The DFT code, with our own scripts for the modes and their slopes", "known_error": "In our only test on a metal, Sb, the slope was nearly twice the measured one, while in 14 insulators without moments, half of 62 measured slopes, all under 10 cm⁻¹ per GPa, were met within 0.4."}, "notes": ["A Grüneisen parameter is −d ln ν/d ln V, and a slope is that times the frequency over the bulk modulus, both at zero pressure and 0 K.", "In our tests, two codes' Grüneisen parameters differed by up to 0.15 for lines above 170 cm⁻¹, and mostly by up to 0.4 for those from 90 to 150, and none under 90 was compared. For a line near 90 cm⁻¹ that pressure softens fast, they were −5.9 and −4.4.", "In our tests on 20 non-magnetic metals in r²SCAN, 1.5 times the k-points along each axis changed the highest line's Grüneisen parameter by 3% or less in 18, and by 10 and 14% in the other two.", "The magnetic order lowers the symmetry, and so splits some lines. Their means are given.", "The k-points can move a metal's low modes far: in our tests a denser mesh raised one by half in one metal, and made a large imaginary one real in another.", "The remaining notes are on the crystal's structure and ground state.", "A real form can lie above another if it is made at high pressure or temperature. DFT can also misrank two forms, as r²SCAN puts rutile above anatase, and hcp Co above bcc.", "r²SCAN can give a metal moments that are too large, or that the real one lacks, and can choose the wrong order.", "r²SCAN's large moments on Mn made several metals' volumes over 5% too large in our tests."], "caution": "Some of these results are doubtful; see the notes after them.", "structure": {"cell": {"a": 6.155, "c": 3.751}, "sites": [["Mn", "3f", 0.414, 0, 0], ["Ni", "3g", 0.7525, 0, 0.5], ["As", "1a", 0, 0, 0], ["As", "2d", "1/3", "2/3", 0.5]], "relaxed_in": "r²SCAN", "starting_structure": "a calculated one from the Materials Project"}, "values": {"highest_mode_slope_cm-1_per_GPa": 4.4, "highest_mode_gruneisen_parameter": 2.05, "least_gruneisen_parameter_of_modes_from_50_cm-1": 1.4, "modes": [{"frequency_cm-1": 87, "symmetry": "A2″", "allowed_in": "infrared", "gruneisen_parameter": 2.2, "slope_cm-1_per_GPa": 1.6, "kinetic_energy_and_motion": "As 42%, Ni 38%, Mn 20%"}, {"frequency_cm-1": 115, "symmetry": "E′", "allowed_in": "Raman and infrared", "gruneisen_parameter": 1.4, "slope_cm-1_per_GPa": 1.3, "kinetic_energy_and_motion": "As 44%, Mn 29%, Ni 27%"}, {"frequency_cm-1": 123, "symmetry": "E″", "allowed_in": "Raman", "gruneisen_parameter": 3.0, "slope_cm-1_per_GPa": 3.2, "kinetic_energy_and_motion": "Ni 100%; stretches Ni–As"}, {"frequency_cm-1": 132, "symmetry": "E′", "allowed_in": "Raman and infrared", "gruneisen_parameter": 1.5, "slope_cm-1_per_GPa": 1.7, "kinetic_energy_and_motion": "Mn 42%, As 31%, Ni 27%"}, {"frequency_cm-1": 155, "symmetry": "A1″", "allowed_in": "neither Raman nor infrared", "gruneisen_parameter": 1.6, "slope_cm-1_per_GPa": 2.2, "kinetic_energy_and_motion": "As 100%"}, {"frequency_cm-1": 157, "symmetry": "A1′", "allowed_in": "Raman", "gruneisen_parameter": 1.7, "slope_cm-1_per_GPa": 2.3, "kinetic_energy_and_motion": "Mn 92%"}, {"frequency_cm-1": 158, "symmetry": "E″", "allowed_in": "Raman", "gruneisen_parameter": 2.4, "slope_cm-1_per_GPa": 3.3, "kinetic_energy_and_motion": "Mn 100%"}, {"frequency_cm-1": 159, "symmetry": "A2′", "allowed_in": "neither Raman nor infrared", "gruneisen_parameter": 1.6, "slope_cm-1_per_GPa": 2.2, "kinetic_energy_and_motion": "Ni 78%, Mn 22%"}, {"frequency_cm-1": 161, "symmetry": "E′", "allowed_in": "Raman and infrared", "gruneisen_parameter": 2.3, "slope_cm-1_per_GPa": 3.2, "kinetic_energy_and_motion": "Mn 60%, Ni 36%"}, {"frequency_cm-1": 191, "symmetry": "A2′", "allowed_in": "neither Raman nor infrared", "gruneisen_parameter": 1.67, "slope_cm-1_per_GPa": 2.7, "kinetic_energy_and_motion": "Mn 78%, Ni 22%"}, {"frequency_cm-1": 223, "symmetry": "A2″", "allowed_in": "infrared", "gruneisen_parameter": 1.88, "slope_cm-1_per_GPa": 3.6, "kinetic_energy_and_motion": "As 51%, Mn 49%"}, {"frequency_cm-1": 224, "symmetry": "E′", "allowed_in": "Raman and infrared", "gruneisen_parameter": 1.54, "slope_cm-1_per_GPa": 2.9, "kinetic_energy_and_motion": "As 62%, Mn 29%"}, {"frequency_cm-1": 225, "symmetry": "A1′", "allowed_in": "Raman", "gruneisen_parameter": 2.48, "slope_cm-1_per_GPa": 4.8, "kinetic_energy_and_motion": "Ni 92%; stretches Ni–As"}, {"frequency_cm-1": 250, "symmetry": "A2″", "allowed_in": "infrared", "gruneisen_parameter": 2.34, "slope_cm-1_per_GPa": 5.0, "kinetic_energy_and_motion": "As 68%, Ni 30%; stretches Ni–As"}, {"frequency_cm-1": 250, "symmetry": "E′", "allowed_in": "Raman and infrared", "gruneisen_parameter": 1.88, "slope_cm-1_per_GPa": 4.0, "kinetic_energy_and_motion": "As 62%, Ni 31%; stretches Ni–As"}, {"frequency_cm-1": 254, "symmetry": "E′", "allowed_in": "Raman and infrared", "gruneisen_parameter": 2.05, "slope_cm-1_per_GPa": 4.4, "kinetic_energy_and_motion": "As 57%, Ni 40%; stretches Ni–As"}], "bulk_modulus_GPa": 117, "percent_change_of_axes_for_1_percent_of_volume": {"a": 0.31, "c": 0.38}}, "ground_state": {"method": "r²SCAN", "program": "dft", "energy_above_hull_meV_per_atom": 18, "magnetic_order": "antiferromagnetic"}, "notes_on_the_results": {"notes": ["If it's really a metal, free electrons largely hide the infrared lines.", "A separate calculation of its harmonic spectrum, by frozen waves, found no imaginary mode at its own wavevectors.", "The remaining notes are on the crystal's structure and ground state.", "The crystal lies 18 meV per atom above another structure of this formula, one built by analogy with a form of MnNiSb, in space group F-43m.", "A non-collinear magnetic order, of which none was calculated, is likely to be lower.", "In its magnetic order, a distortion shifts atoms by up to 0.01 Å, which is averaged out in the structure that is given."]}, "run_times": {"this_property": ["r²SCAN relaxation in a fixed cell, 6 runs (18 atoms, 352 k-points, spin-polarised): from 2.1 min to 4.1 min (both of those: 2 steps) on 16 vCPUs (Intel Xeon), summing to 17 min.", "r²SCAN finite-difference Γ-point phonons with their ground state, 3 runs (18 atoms, 352 k-points, spin-polarised): 2.4 to 3.3 h each on 16 vCPUs (Intel Xeon), summing to 8.3 h.", "Together these used 137 vCPU-hours."]}}